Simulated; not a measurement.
{"formula": "Tl9InTe6", "space_group": "I4/m", "property": "electric field gradients and quadrupole couplings", "method": {"name": "r²SCAN+rVV10", "program": "dft", "known_error": "These runs use's own PAW data, which differ from the ground state's."}, "notes": ["The gradients are for atoms at rest. Vzz is the tensor's principal value of largest size. A coupling is the size of eQVzz/h, for the isotope's tabulated quadrupole moment Q (Stone, IAEA, INDC(NDS)-0833, 2021). A site's number counts its element's sites in the structure's order.", "Spin–orbit coupling is left out, which can move the gradients at and beside Tl, In and Te. In our tests it moved some heavy elements' by next to nothing, and Bi's in Bi₂Se₃ by over half.", "We haven't compared a gradient at Tl1 and Tl2 with measurement, so the known error doesn't cover it."], "caution": "Some of these results are doubtful; see the notes after them.", "structure": {"cell": {"a": 8.898, "c": 12.81}, "sites": [["Tl", "2a", 0, 0, 0], ["Tl", "16i", 0.145, 0.3517, 0.16], ["In", "2b", 0, 0, 0.5], ["Te", "4e", 0, 0, 0.2682], ["Te", "8h", 0.1751, 0.6483, 0]], "relaxed_in": "r²SCAN+rVV10", "starting_structure": "a calculated one from the Alexandria database"}, "values": {"sites": {"Tl1": {"Vzz_1e21_V_per_m2": -0.52, "asymmetry": 0.0}, "Tl2": {"Vzz_1e21_V_per_m2": -12.7, "asymmetry": 0.34}, "In": {"Vzz_1e21_V_per_m2": -9.14, "asymmetry": 0.0, "Vzz_axis": "along c (towards a neighbouring Te)", "isotope": "115In", "quadrupole_coupling_size_MHz": 171, "highest_NQR_line_MHz": 28.4}, "Te1": {"Vzz_1e21_V_per_m2": 26.6, "asymmetry": 0.0}, "Te2": {"Vzz_1e21_V_per_m2": -8.1, "asymmetry": 0.98}}}, "ground_state": {"method": "r²SCAN+rVV10", "program": "dft", "energy_above_hull_meV_per_atom": 6, "magnetic_order": "none"}, "notes_on_the_results": {"notes": ["By Löwdin's projections in the DFT code, In's p orbital along the axis of Vzz holds 0.59 electrons, and the two across it 0.52 each on average. These counts move charge from anions to cations, so they compare only between sites with like neighbours, and to about 0.03 electron. In our tests an imbalance of under 0.2 electron followed the gradient poorly.", "At Tl1, Tl2, Te1 and Te2, a coarser mesh of k-points may change the gradient by up to a quarter, or by 0.04 × 10²¹ V/m² where it is small.", "Where the asymmetry is near 1, Vzz's sign and axis say little.", "The remaining notes are on the crystal's structure and ground state.", "The ground state's bands, in r²SCAN+rVV10, touch or overlap only slightly, and that functional can close a real gap."]}, "run_times": {"this_property": ["r²SCAN+rVV10 single point with electric field gradients (16 atoms, 7×7×7 k-mesh): 68 s on 4 vCPUs (Intel Xeon).", "r²SCAN+rVV10 single point with electric field gradients on a coarser k-mesh as a check (16 atoms, 200 k-points): 42 s on 4 vCPUs (Intel Xeon).", "r²SCAN+rVV10 single point (16 atoms, 75 k-points): 14 s on 16 vCPUs (Intel Xeon).", "Together these used 11 vCPU-minutes."]}}